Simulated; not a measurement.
{"formula": "Sr3Ir4Sn4", "space_group": "I-43m", "property": "relaxed structure and formation energy", "method": {"name": "r²SCAN", "program": "our DFT code", "known_error": "On alloys and other crystals with few anions or none in our tests, it missed measured formation enthalpies by 0.05 eV per atom and volumes by 1.5% on average."}, "notes": ["A learned potential took the relaxation's first steps, and DFT finished it. No distortion of lower symmetry was looked for, except any that an order of spins or orbitals brings, so the crystal may be unstable against one.", "The values with spin–orbit coupling rest on a further run, with no atom moved. All the others leave it out. In our tests on six compounds, our DFT code and VASP differed by 0.01 eV per atom on average in the coupling's effect on the formation energy.", "The hull is built from a list of measured and predicted phases of these elements, in the same method. Most of those were relaxed by a learned potential and then loosely by DFT, which in a few left the potential's cell as it was.", "In our tests the cohesive energies of 22 transition metals missed by 0.4 eV per atom on average, and a compound carries its elements' errors in proportion.", "The states at the Fermi level are averaged over about 0.1 eV.", "Our list of phases has no other structure of this formula, so none was compared.", "r²SCAN puts grey tin, the reference for Sn, about 0.1 eV per atom too far below white tin, the metal (against the real difference in Mehl et al., arXiv:2010.07168). So a metal's formation energy can be about 0.1 eV too high for each Sn atom, as our fit to measured intermetallics also finds, with a wide scatter. That changes its energy above the hull only where elemental Sn is a competing phase."], "structure": {"cell": {"a": 8.113}, "sites": [["Sr", "6b", 0, 0.5, 0.5], ["Ir", "8c", 0.1248, 0.1248, 0.1248], ["Sn", "8c", 0.3074, 0.3074, 0.3074]], "relaxed_in": "r²SCAN", "before_relaxation": {"source": "a calculated one from the Materials Project", "space_group": "I-43m", "cell": {"a": 8.126}, "sites": [["Sr", "6b", 0, 0.5, 0.5], ["Ir", "8c", 0.1251, 0.1251, 0.1251], ["Sn", "8c", 0.3077, 0.3077, 0.3077]]}}, "values": {"formation_energy_eV_per_atom": -0.583, "energy_above_hull_meV_per_atom": 0, "cohesive_energy_eV_per_atom": 4.85, "band_gap_eV": 0.0, "states_at_fermi_level_per_eV_per_atom": 0.69, "unenhanced_sommerfeld_coefficient_mJ_per_K2_per_mol_of_atoms": 1.62, "density_g_per_cm3": 9.37, "volume_Å3_per_atom": 24.27, "magnetic_order": "none", "formation_energy_with_spin_orbit_eV_per_atom": -0.571, "band_gap_with_spin_orbit_eV": 0.0, "states_at_fermi_level_with_spin_orbit_per_eV_per_atom": 0.65, "dimensions_of_bonding": 3, "is_polar": false, "nearest_neighbours_Å": {"Ir–Sn": 2.57, "Sr–Sn": 3.33}, "neighbours": {"Sr": "8 Sn (4 at 3.33 and 4 at 3.86 Å), 4 Ir at 3.36 Å and 4 Sr at 4.06 Å", "Ir": "4 Sn (1 at 2.57 and 3 at 2.69 Å), 3 Ir at 2.86 Å and 3 Sr at 3.36 Å", "Sn": "4 Ir (1 at 2.57 and 3 at 2.69 Å) and 6 Sr (3 at 3.33 and 3 at 3.86 Å)"}, "lowest_mixture_of_other_formulas": [{"formula": "SrIr2Sn2", "space_group": "P4/nmm", "share_of_atoms": 0.682, "formation_energy_eV_per_atom": -0.524, "structure_is_from": "OQMD"}, {"formula": "Sr2Ir2Sn", "space_group": "C2/c", "share_of_atoms": 0.227, "formation_energy_eV_per_atom": -0.554, "structure_is_from": "OQMD"}, {"formula": "SrSn", "space_group": "Cmcm", "share_of_atoms": 0.091, "formation_energy_eV_per_atom": -0.795, "structure_is_from": "the Materials Project"}], "energy_above_that_mixture_meV_per_atom": -27}, "notes_on_the_results": {"notes": ["The formation energy is relative to fcc Sr (ferromagnetic in r²SCAN, unlike the real metal; the moments lower it by about 8 meV per atom), fcc Ir and grey Sn.", "The relaxed crystal is itself among the listed phases, one from the Materials Project, and the Materials Project or the COD lists a sample in its space group.", "No lower state came from starting with parallel or opposed spins."]}, "run_times": {"relaxation_and_ground_state": ["Our DFT code, r²SCAN single point, 10 runs: from 9 s (11 atoms, 5×5×5 k-mesh, light settings) to 3.5 min (11 atoms, 5×5×5 k-mesh, spin-polarised, light settings) on 4 vCPUs (Intel Xeon), summing to 11 min.", "Our DFT code, r²SCAN single point, 3 runs (22 atoms, spin-polarised, light settings): from 33 s (54 k-points) to 65 s (108 k-points) on 16 vCPUs (AMD EPYC), summing to 2.4 min.", "Our DFT code, r²SCAN relaxation (11 atoms, 6×6×6 k-mesh, 5 steps): 25 s on 16 vCPUs (AMD EPYC).", "Our DFT code, r²SCAN single point with band energies (11 atoms, 6×6×6 k-mesh, bands at 50 k-points): 94 s on 4 vCPUs (Intel Xeon).", "Our DFT code, r²SCAN single point with density of states (11 atoms, 4×4×4 k-mesh, 8×8×8 k-mesh for the density of states): 39 s on 4 vCPUs (Intel Xeon).", "Our DFT code, r²SCAN+SOC single point with density of states (11 atoms, 4×4×4 k-mesh, 8×8×8 k-mesh for the density of states): 42 s on 16 vCPUs (AMD EPYC).", "Together these used 1.8 vCPU-hours."]}}